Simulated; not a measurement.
{"formula": "Na3Co(CO3)2Cl", "space_group": "Fd-3", "property": "Bader charges", "method": {"name": "r²SCAN+U (U = 2.3 eV on Co), with Bader's analysis of the density", "program": "our DFT code", "known_error": "In our tests on over 100 crystals, our DFT code's and VASP's mean charges of an element differed by 0.01 e in the median, and by about 0.3 e at most, in perchlorates, where our DFT code's match a calculation with all the electrons."}, "notes": ["A Bader charge is not an oxidation state: in a salt it's usually smaller, and in an alloy it also counts how the atoms share the space.", "Our own script averages the atoms' charges, and gives any maximum of the density on a bond between two like atoms of a non-metal or metalloid to those atoms.", "The remaining notes are on the crystal's structure and ground state.", "In our tests on oxides, the gap in r²SCAN with a U missed measured ones by 0.5 eV on average, and was about as often too wide as too narrow.", "r²SCAN+U can choose the wrong magnetic order, or give one to a crystal that really has none."], "caution": "The crystal's structure or ground state is in some doubt; see the notes after the results.", "values": {"mean_charges_e": {"Na": 0.89, "Co": 1.49, "C": 2.36, "O": -1.34, "Cl": -0.87}, "mean_basin_volumes_Å3": {"Na": 8.8, "Co": 9.3, "C": 3.5, "O": 14.3, "Cl": 37.1}}, "structure": {"origin_choice": 2, "cell": {"a": 13.982}, "sites": [["Na", "48f", 0.4011, 0.125, 0.125], ["Co", "16c", 0, 0, 0], ["C", "32e", 0.2177, 0.2177, 0.2177], ["O", "96g", 0.0172, 0.1025, 0.2753], ["Cl", "16d", 0.5, 0.5, 0.5]], "relaxed_in": "r²SCAN+U (U = 2.3 eV on Co)", "starting_structure": "a measured one from the Crystallography Open Database"}, "ground_state": {"method": "r²SCAN+U", "program": "our DFT code", "energy_above_hull_meV_per_atom": 0, "magnetic_order": "ferromagnetic", "kind_of_order_is_decided_in_this_method": false}, "notes_on_the_results": {"notes": ["The basins leave out 3% of the cell, where the density is under 0.001 electrons per bohr³.", "The remaining notes are on the crystal's structure and ground state.", "The magnetic order is undecided, since the lowest states are too close to rank with confidence."]}, "run_times": {"this_property": ["Our DFT code, r²SCAN+U single point with Bader charges (52 atoms, 4×4×4 k-mesh, spin-polarised): 56 s on 16 vCPUs (AMD EPYC)."]}}